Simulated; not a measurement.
{"formula": "MnTa2O6", "space_group": "P4_2/mnm", "property": "Raman spectrum", "method": {"name": "harmonic modes at Γ, from force constants by displacements in r²SCAN+U, and Raman tensors by perturbation theory in PBEsol, with Placzek's formula for a powder's areas at 532 nm and 300 K, off resonance", "program": "The DFT code, with our own scripts for the modes, their symmetries and their areas", "known_error": "In our tests on 11 magnets with a gap, ten of them with a U, half of 62 measured Raman lines were met within 1.2%, and nine in ten within 3.8%."}, "notes": ["Strongest means of largest area. Widths aren't calculated, and a narrow line may stand taller.", "At third order the DFT code takes a magnet only in a GGA without a U, whose gap is usually far too narrow, and the response may then be several times too large. So the lines' areas, the permittivity and any longitudinal frequency are unsettled, and nothing that rests on them counts as a value.", "Only a few kinds of bond are examined in naming a mode's motion, so it may also stretch others.", "The magnetic order has less symmetry than the atoms, and the modes are averaged over its domains, so any splitting that it causes is left out.", "Scattering by magnons is left out.", "The values leave out spin–orbit coupling.", "The remaining notes are on the crystal's structure and ground state.", "In our tests on oxides of divalent Mn or Ni, the gap in r²SCAN with a U was mostly too narrow, by up to 1.8 eV.", "r²SCAN+U can choose the wrong magnetic order, or give one to a crystal that really has none."], "caution": "Some of these results are doubtful; see the notes after them.", "values": {"lines_allowed_by_symmetry": 16, "strongest_line_cm-1": null, "strongest_line_percent_of_area": null, "strongest_line_efficiency_1e-9_per_cm_per_sr": null, "total_efficiency_1e-9_per_cm_per_sr": null, "lines": [{"frequency_cm-1": 37, "symmetry": "Eg", "area_percent_of_strongest": null, "kinetic_energy_and_motion": "Ta 99%"}, {"frequency_cm-1": 128, "symmetry": "B1g", "area_percent_of_strongest": null, "kinetic_energy_and_motion": "O 100%"}, {"frequency_cm-1": 172, "symmetry": "Eg", "area_percent_of_strongest": null, "kinetic_energy_and_motion": "Ta 55%, O 45%"}, {"frequency_cm-1": 205, "symmetry": "B2g", "area_percent_of_strongest": null, "kinetic_energy_and_motion": "Ta 85%"}, {"frequency_cm-1": 230, "symmetry": "Eg", "area_percent_of_strongest": null, "kinetic_energy_and_motion": "O 60%, Ta 40%"}, {"frequency_cm-1": 237, "symmetry": "A1g", "area_percent_of_strongest": null, "kinetic_energy_and_motion": "Ta 98%"}, {"frequency_cm-1": 296, "symmetry": "B1g", "area_percent_of_strongest": null, "kinetic_energy_and_motion": "O 100%"}, {"frequency_cm-1": 390, "symmetry": "Eg", "area_percent_of_strongest": null, "kinetic_energy_and_motion": "O 94%"}, {"frequency_cm-1": 444, "symmetry": "A1g", "area_percent_of_strongest": null, "kinetic_energy_and_motion": "O 99%"}, {"frequency_cm-1": 446, "symmetry": "Eg", "area_percent_of_strongest": null, "kinetic_energy_and_motion": "O 100%; stretches Ta–O"}, {"frequency_cm-1": 505, "symmetry": "B2g", "area_percent_of_strongest": null, "kinetic_energy_and_motion": "O 92%"}, {"frequency_cm-1": 563, "symmetry": "Eg", "area_percent_of_strongest": null, "kinetic_energy_and_motion": "O 100%; stretches Ta–O"}, {"frequency_cm-1": 618, "symmetry": "A1g", "area_percent_of_strongest": null, "kinetic_energy_and_motion": "O 100%; stretches Ta–O"}, {"frequency_cm-1": 679, "symmetry": "B2g", "area_percent_of_strongest": null, "kinetic_energy_and_motion": "O 95%; stretches Ta–O"}, {"frequency_cm-1": 681, "symmetry": "A1g", "area_percent_of_strongest": null, "kinetic_energy_and_motion": "O 99%; stretches Ta–O"}, {"frequency_cm-1": 882, "symmetry": "B2g", "area_percent_of_strongest": null, "kinetic_energy_and_motion": "O 98%; stretches Ta–O"}], "optical_modes_by_where_symmetry_allows_them": {"Raman": "4A1g + 2B1g + 4B2g + 6Eg", "infrared": "4A2u + 8Eu", "neither Raman nor infrared": "A1u + 2A2g + 5B1u + B2u"}, "mean_electronic_permittivity_in_PBEsol": null}, "structure": {"cell": {"a": 4.78, "c": 9.317}, "sites": [["Mn", "2a", 0, 0, 0], ["Ta", "4e", 0, 0, 0.3324], ["O", "4f", 0.3151, 0.3151, 0], ["O", "8j", 0.293, 0.293, 0.3182]], "relaxed_in": "r²SCAN+U (U = 1.7 eV on Mn)", "starting_structure": "a calculated one from the Materials Project"}, "ground_state": {"method": "r²SCAN+U", "program": "dft", "energy_above_hull_meV_per_atom": 10, "magnetic_order": "antiferromagnetic"}, "notes_on_the_results": {"notes": ["Its lines under 50 cm⁻¹ aren't counted among the strongest, in the shares or in the efficiencies. They lie close to the laser's own line, and their areas go nearly as the inverse square of an unsure frequency. As calculated, and in percent of the strongest line above 50 cm⁻¹, the area is 6 at 37 cm⁻¹.", "By the unsettled areas, the line of largest area above 50 cm⁻¹, at 681 cm⁻¹ and of symmetry A1g, has an efficiency of 6149 × 10⁻⁹ per cm and steradian, and 41% of the area of all the lines above 50 cm⁻¹. Together, they have 15095 × 10⁻⁹ per cm and steradian.", "The line at 444 cm⁻¹ is 84% as strong as the strongest, so a small error could make them change places.", "In the vibration at 681 cm⁻¹, with the largest move of an atom taken as 0.1 Å, the first-order changes of length include 0.00 to +0.06 Å for Ta–O (1.98 to 2.00 Å long) and −0.10 to −0.01 Å for Mn–O (2.13 to 2.20 Å long, and changing most at 2.13).", "For the three strongest lines above 50 cm⁻¹ by the unsettled areas, the sites with at least 15% of the kinetic energy are: O1 (96%) in the A1g line at 681 cm⁻¹; O2 (97%) in the A1g line at 444 cm⁻¹; O2 (82%) in the B2g line at 505 cm⁻¹. An element's sites are numbered in the structure's order.", "With a least direct gap of only 1.21 eV in PBEsol, the Raman strengths are rough, and in our test a gap of 1.2 eV gave ZnO the wrong strongest line. They grow fast as a gap narrows, so any error in the gap shows in them, and a laser of 2.33 eV that is near the real gap, or above it, gives other strengths, by resonance.", "A separate calculation of its harmonic spectrum, by frozen waves, found no imaginary mode at its own wavevectors.", "The remaining notes are on the crystal's structure and ground state.", "The crystal lies 10 meV per atom above another structure of this formula, a measured one (COD 8103683) in space group Pbcn."]}, "run_times": {"this_property": ["r²SCAN+U finite-difference Γ-point phonons with their ground state (36 atoms, 32 k-points, spin-polarised): 16 min on 16 vCPUs (Intel Xeon).", "PBEsol single point (36 atoms, 24 k-points, spin-polarised): 39 s on 4 vCPUs (Intel Xeon).", "PBEsol single point (36 atoms, 90 k-points, spin-polarised): 20 s on 16 vCPUs (Intel Xeon).", "PBEsol DFPT Raman tensors and χ⁽²⁾ with their ground state (36 atoms, 45 k-points, 128-point k-mesh for the field's response in a reduced basis, spin-polarised): 65 min on 16 vCPUs (Intel Xeon).", "PBEsol single point with band energies, 2 runs (36 atoms, 90 k-points, spin-polarised): 26 s (bands at 4 k-points) and 1.9 min (bands at 59 k-points) on 16 vCPUs (Intel Xeon).", "Together these used 22 vCPU-hours."]}}